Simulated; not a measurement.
{"formula": "BaMg2P2", "space_group": "I4/mmm", "property": "surface energy and band edges", "of": {"face": "(1 0 3)", "termination": "Mg, with P at 0.53 Å beneath it as cut"}, "method": {"name": "r²SCAN on a slab, with HSE06 for the band edges that are marked so", "program": "dft", "known_error": "In our tests on ten faces, ionisation energies were on average 0.4 eV off in HSE06 and 0.8 in r²SCAN, and up to 1.1 and 1.7 too low (MgO), and seven faces' affinities 0.3 and 0.4 eV off on average, and up to 0.9 and 1.2; the surface energy is untested."}, "notes": ["The cut breaks 10.2 Ba–P (3.54 Å) and 5.1 Mg–P (2.58 Å) bonds per nm², for the two new faces together.", "The slab is bare and stoichiometric. A learned potential (PET-OMat) chose its cut and starting positions, from which r²SCAN relaxed it, with its middle held. A reconstruction may have been missed."], "values": {"surface_energy_J_per_m2": 0.6, "ionisation_energy_eV": 3.89, "electron_affinity_eV": 2.83, "ionisation_energy_hse06_eV": 4.08, "electron_affinity_hse06_eV": 2.78, "gap_at_face_eV": 1.06, "tensile_surface_stress_averaged_over_directions_N_per_m": 1.1, "outer_atoms_move_out_from_slab_middle_A": {"Mg": -0.03}}, "structure": {"cell": {"a": 4.238, "c": 13.441}, "sites": [["Ba", "2a", 0, 0, 0], ["Mg", "4d", 0, 0.5, 0.25], ["P", "4e", 0, 0, 0.3596]], "relaxed_in": "r²SCAN", "starting_structure": "a calculated one from the Alexandria database", "slab": {"atoms": 35, "thickness_A": 21.6, "surface_cell": {"a": 4.24, "b": 9.49, "gamma": 102.9}}}, "ground_state": {"method": "r²SCAN", "program": "dft", "energy_above_hull_meV_per_atom": 31, "magnetic_order": "none"}, "notes_on_the_results": {"notes": ["The remaining notes are on the crystal's structure and ground state.", "The crystal lies 31 meV per atom above another structure of this formula, one from the Materials Project in space group P-3m1.", "At its size, the gap in r²SCAN is typically 20 to 40% too narrow, by our tests, and can be under half the real one."]}, "run_times": {"this_property": ["The learned potential PET-OMat, first guess at the structure, which DFT may not use (5 atoms): 16 s on 4 vCPUs (AMD EPYC).", "The learned potential PET-OMat, screening and relaxations of candidate slabs, 3 runs (at most 128 atoms): from 22 s (1 face) to 2.4 min (12 faces) on 16 vCPUs, summing to 3.5 min.", "r²SCAN relaxation in a fixed cell, 7 runs (cell with vacuum): from 6 s (30 atoms, 9 k-points, 4 steps) to 22 s (60 atoms, 6 k-points, 5 steps) on 16 vCPUs, summing to 97 s.", "r²SCAN relaxation in a fixed cell (20 atoms, 9 k-points, cell with vacuum, 5 steps): 12 s on 4 vCPUs (AMD EPYC).", "r²SCAN single point, 11 runs: from 5 s (5 atoms, 120 k-points) to 26 s (30 atoms, 16 k-points, cell with vacuum) on 4 vCPUs (AMD EPYC), summing to 2.1 min.", "r²SCAN single point, 4 runs (cell with vacuum): from 8 s (30 atoms, 15 k-points) to 16 s (60 atoms, 9 k-points) on 16 vCPUs (AMD EPYC), summing to 43 s.", "r²SCAN single point with band energies, 4 runs (cell with vacuum): from 18 s (30 atoms, 16 k-points, bands at 28 k-points) to 43 s (35 atoms, 15 k-points, bands at 24 k-points) on 16 vCPUs, summing to 2.0 min.", "r²SCAN single point with band energies, 2 runs (5 atoms, bands at 1 k-point): 3 s (75 k-points) and 4 s (147 k-points) on 4 vCPUs (AMD EPYC).", "HSE06 single point with band energies (5 atoms, 147 k-points, bands at 4 k-points): 12 s on 16 vCPUs (AMD EPYC).", "HSE06 single point, 3 runs (9 k-points, cell with vacuum): from 20 s (25 atoms) to 78 s (20 atoms) on 16 vCPUs, summing to 2.2 min.", "Together these used 2.9 vCPU-hours.", "These runs were for 4 cuts of its faces together."]}}